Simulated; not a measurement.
{"formula": "RuSi", "space_group": "Pm-3m", "property": "surface energy and work function", "of": {"face": "(1 1 1)", "terminations": ["Ru, with Si at 0.84 Å beneath it as cut", "Si, with Ru at 0.84 Å beneath it as cut"]}, "method": {"name": "r²SCAN on a slab", "program": "dft", "known_error": "In our r²SCAN tests, work functions were 0.2 eV too low on average and up to 0.7 (37 faces of 16 crystals), and five elements' mean surface energies within 21% of measurement; compounds' are untested."}, "notes": ["The surface stress is rough: in our test on one face of a metal, it went from 0.8 to 1.9 N/m with the mesh and the thickness.", "The cut breaks 40.8 Ru–Si (2.52 Å) and 20.4 Ru–Ru (2.91 Å) bonds per nm², for the two new faces together.", "The slab's two sides differ, so its energy and stress are their means, and any pair of numbers is in the order of the terminations.", "The slab is bare and stoichiometric. A learned potential (PET-OMat) chose its cut and starting positions, from which r²SCAN relaxed it, with its middle held. A reconstruction may have been missed, and no other thickness was tried.", "The remaining notes are on the crystal's structure and ground state.", "A real form can lie above another if it is made at high pressure or temperature. DFT can also misrank two forms, as r²SCAN puts rutile above anatase, and hcp Co above bcc."], "structure": {"cell": {"a": 2.913}, "sites": [["Ru", "1a", 0, 0, 0], ["Si", "1b", 0.5, 0.5, 0.5]], "relaxed_in": "r²SCAN", "starting_structure": "a calculated one from the Materials Project", "slab": {"atoms": 18, "thickness_A": 15.1, "surface_cell": {"a": 4.12, "b": 4.12, "gamma": 60.0}}}, "values": {"mean_surface_energy_J_per_m2": 2.14, "work_function_eV": [4.4, 5.06], "mean_tensile_surface_stress_averaged_over_directions_N_per_m": 4.2, "outer_atoms_move_out_from_slab_middle_A": [{"Ru": -0.17}, {"Si": -0.09}]}, "ground_state": {"method": "r²SCAN", "program": "dft", "energy_above_hull_meV_per_atom": 10, "magnetic_order": "none"}, "notes_on_the_results": {"notes": ["Another cut of this face gives 2.18 J/m².", "Another cut of this face gives 2.13 J/m².", "The remaining notes are on the crystal's structure and ground state.", "The crystal lies 10 meV per atom above another structure of this formula, one from the Materials Project in space group P2_13."]}, "run_times": {"this_property": ["The learned potential PET-OMat, first guess at the structure, which DFT may not use (2 atoms): 9 s on 4 vCPUs (AMD EPYC).", "The learned potential PET-OMat, screening and relaxations of candidate slabs, 3 runs (at most 112 atoms): from 14 s (1 face) to 50 s (7 faces) on 16 vCPUs, summing to 87 s.", "r²SCAN relaxation in a fixed cell (16 atoms, 117 k-points, cell with vacuum, 4 steps): 27 s on 4 vCPUs (Intel Xeon 6975P-C).", "r²SCAN relaxation in a fixed cell, 4 runs (cell with vacuum): from 12 s (20 atoms, 81 k-points, 6 steps) to 43 s (36 atoms, 54 k-points, 6 steps) on 16 vCPUs (AMD EPYC), summing to 99 s.", "r²SCAN single point, 5 runs: from 11 s (4 atoms, 4,508 k-points) to 53 s (16 atoms, 266 k-points, cell with vacuum) on 4 vCPUs, summing to 2.2 min.", "r²SCAN single point, 4 runs (cell with vacuum): from 14 s (20 atoms, 196 k-points) to 63 s (36 atoms, 112 k-points) on 16 vCPUs (AMD EPYC), summing to 2.2 min.", "Together these used 97 vCPU-minutes.", "These runs were for 5 cuts of its faces together."]}}